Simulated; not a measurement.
{"formula": "SrAu2(SO4)4", "space_group": "Fddd", "property": "Bader charges", "method": {"name": "r²SCAN, with Bader's analysis of the density", "program": "our DFT code", "known_error": "In our tests on over 100 crystals, our DFT code's and VASP's mean charges of an element differed by 0.01 e in the median, and by about 0.3 e at most, in perchlorates, where our DFT code's match a calculation with all the electrons."}, "notes": ["Sites are numbered by element in the order of the structure's list, and are given only where an element's atoms differ by 0.05 e or more.", "A Bader charge is not an oxidation state: in a salt it's usually smaller, and in an alloy it also counts how the atoms share the space.", "Our own script averages the atoms' charges, and gives any maximum of the density on a bond between two like atoms of a non-metal or metalloid to those atoms.", "The values leave out spin–orbit coupling.", "The remaining notes are on the crystal's structure and ground state.", "In our tests on compounds of Rh, Ir, Pd, Pt or Au with oxygen or a halogen, the gap in r²SCAN was typically 30 to 50% narrower than HSE06's, which may itself be too wide."], "values": {"mean_charges_e": {"Sr": 1.78, "Au": 1.32, "S": 4.05, "O": -1.29}, "charges_of_unlike_sites_e": {"O1": -1.18, "O2": -1.41, "O3": -1.18, "O4": -1.39}, "mean_basin_volumes_Å3": {"Sr": 16.7, "Au": 20.2, "S": 3.6, "O": 16.2}}, "structure": {"origin_choice": 2, "cell": {"a": 9.839, "b": 15.754, "c": 19.2}, "sites": [["Sr", "8a", 0.125, 0.125, 0.125], ["Au", "16d", 0.5, 0.5, 0.5], ["S", "32h", 0.0483, 0.3054, 0.9897], ["O", "32h", 0.0268, 0.3674, 0.7127], ["O", "32h", 0.0734, 0.0134, 0.2127], ["O", "32h", 0.0831, 0.0383, 0.6992], ["O", "32h", 0.1011, 0.3224, 0.3127]], "relaxed_in": "r²SCAN", "starting_structure": "a calculated one from the Materials Cloud three-dimensional crystals database, as copied in the data set Massive Atomic Diversity"}, "ground_state": {"method": "r²SCAN", "program": "our DFT code", "energy_above_hull_meV_per_atom": 0, "magnetic_order": "none"}, "notes_on_the_results": {"notes": ["The basins leave out 11% of the cell, where the density is under 0.001 electrons per bohr³."]}, "run_times": {"this_property": ["Our DFT code, r²SCAN single point with Bader charges (46 atoms, 63 k-points): 29 s on 16 vCPUs (AMD EPYC)."]}}